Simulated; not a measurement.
{"formula": "Ba2Cu2ThSe5", "space_group": "C2/m", "property": "dielectric response", "method": {"name": "r²SCAN perturbation theory for the field, and r²SCAN+rVV10 finite displacements for the vibrations, at 0 K", "program": "dft", "known_error": "In our tests against measurements, in r²SCAN, electronic permittivities over 5, in transition metals' compounds, were typically 16% too high (12 crystals), and static ones under 20 in those compounds were 13% off (10, mostly measured at room temperature)."}, "notes": ["In our tests on crystals that have gaps under 1.5 eV and no Pb or Bi, the electronic permittivity was up to 40% off.", "Our six compounds of Cu had electronic permittivities 15 to 38% too high.", "The indices and the reflectance, at normal incidence, hold well below the gap and above the vibrations, and the polarisability is by Clausius and Mossotti's relation. A single permittivity is a mean over directions, and the single index and the reflectance follow from the mean electronic permittivity. The principal indices are listed lowest first, and the birefringence is their spread.", "Tensors have x along a and y in the plane of a and b, and a Born tensor is that of the atom at its site's listed position, with a row for each direction of the field. An element's sites are numbered in the structure's order.", "The listed frequencies are harmonic, at Γ and transverse, with each degenerate set given once. Stability away from Γ wasn't calculated.", "The values leave out spin–orbit coupling.", "The remaining notes are on the crystal's structure and ground state.", "r²SCAN+rVV10 puts Cu's and Ag's filled d levels too high, so such a compound's gap is typically 0.6 to 1.1 eV too narrow, and can close."], "caution": "Some of these results are doubtful; see the notes after them.", "values": {"static_permittivity": 13.9, "electronic_permittivity": 7.09, "ionic_permittivity": 6.8, "refractive_index": 2.66, "principal_refractive_indices": [2.531, 2.715, 2.737], "birefringence": 0.206, "reflectance_below_the_gap": 0.206, "electronic_polarisability_Å3_per_formula_unit": 42.0, "static_permittivity_tensor": [[12.6, 0, -0.3], [0, 14.1, 0], [-0.3, 0, 15.0]], "electronic_permittivity_tensor": [[6.56, 0, -0.39], [0, 7.37, 0], [-0.39, 0, 7.33]], "born_charges_e": [{"site": "Ba", "mean": 2.87, "tensor": [[3.27, 0, 0.33], [0, 2.63, 0], [0.42, 0, 2.72]]}, {"site": "Cu", "mean": 0.66, "tensor": [[0.64, 0, -0.16], [0, 0.69, 0], [-0.36, 0, 0.63]]}, {"site": "Th", "mean": 4.52, "tensor": [[2.71, 0, -0.37], [0, 5.64, 0], [-0.36, 0, 5.21]]}, {"site": "Se1", "mean": -2.37, "tensor": [[-2.37, 0, -0.09], [0, -2.06, 0], [0.18, 0, -2.68]]}, {"site": "Se2", "mean": -2.25, "tensor": [[-1.84, 0, -0.16], [0, -2.13, 0], [-0.4, 0, -2.78]]}, {"site": "Se3", "mean": -2.35, "tensor": [[-2.24, 0, 0.22], [0, -2.98, 0], [0.43, 0, -1.83]]}], "infrared_active_frequencies_cm-1": [57, 58, 68, 76, 85, 96, 129, 135, 135, 144, 160, 162, 171, 177, 216], "permittivity_that_each_adds": [0.03, 0.8, 0.09, 0.42, 0.98, 0.0, 0.06, 1.85, 0.4, 0.91, 0.3, 0.2, 0.28, 0.44, 0.03], "other_optical_frequencies_cm-1": [63, 65, 84, 86, 99, 130, 135, 141, 149, 162, 173, 185], "highest_polar_longitudinal_frequency_cm-1": 219}, "structure": {"cell": {"a": 14.08, "b": 4.255, "c": 9.734, "beta": 115.63}, "sites": [["Ba", "4i", 0.1753, 0, 0.6928], ["Cu", "4i", 0.4482, 0, 0.7084], ["Th", "2a", 0, 0, 0], ["Se", "2d", 0, 0.5, 0.5], ["Se", "4i", 0.149, 0, 0.3165], ["Se", "4i", 0.3807, 0, 0.0652]], "relaxed_in": "r²SCAN+rVV10", "starting_structure": "a calculated one from the Open Quantum Materials Database"}, "ground_state": {"method": "r²SCAN+rVV10", "program": "dft", "energy_above_hull_meV_per_atom": 0, "magnetic_order": "none"}, "notes_on_the_results": {"notes": ["The least direct gap is only 0.99 eV in r²SCAN+rVV10, whose gaps are usually too narrow, so the electronic permittivity and the figures that grow with it may be too large. In our tests r²SCAN's ε∞ was 7% above measurement in GaAs, but 29% in Cu₂O, whose band edge has d states.", "Of the 6.80 that the ions add to the mean permittivity, 1.85 comes from the vibration at 135 cm⁻¹ (kinetic energy 65% Se, 18% Th and 16% Ba), 0.98 from that at 85 cm⁻¹ (44% Ba, 33% Cu and 20% Se) and 0.91 from that at 144 cm⁻¹ (69% Se and 17% Th). The lowest vibration that adds 0.1 or more is at 58 cm⁻¹ (43% Ba, 34% Se and 15% Th), and adds 0.80. The polar vibrations' mean frequency, weighted by what each adds and taken over inverse squares, is 100 cm⁻¹.", "The lowest optical vibration's kinetic energy is 36% Ba, 34% Th and 30% Se, and the highest one's 72% Se and 24% Cu.", "The structure's symmetry forbids piezoelectricity."]}, "run_times": {"this_property": ["r²SCAN+rVV10 finite-difference Γ-point phonons with their ground state (10 atoms, 108 k-points): 92 s on 16 vCPUs (AMD EPYC).", "r²SCAN DFPT permittivity and Born charges with their ground state (10 atoms, 108 k-points, further k-points of its own for the field's response): 61 s on 16 vCPUs (AMD EPYC).", "Together these used 41 vCPU-minutes."]}}